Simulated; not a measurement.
{"formula": "AlP", "space_group": "F-43m", "property": "relaxed structure and ground state", "method": {"name": "r²SCAN+D3", "program": "dft", "in_general": "The crystal is relaxed with density functional theory in a plane-wave PAW code, using r²SCAN+D3, with spin. That is r²SCAN, a meta-GGA functional, with the D3(BJ) correction for dispersion forces. DFT starts from a learned potential's guess (PET-MAD or PET-OMat) where that lies near the starting structure, and from the starting structure too where the guess goes far. A few collinear magnetic orders are tried wherever a moment survives, and the relaxation keeps the starting symmetry unless such an order lowers it. All this is at 0 K, for perfectly ordered crystals, without zero-point energy, spin–orbit coupling or a Hubbard U. D3 adds an attraction between pairs of atoms, whose strength goes by their elements and their numbers of neighbours. It is used with Becke–Johnson damping and without its three-body term. D4 has one, but its pair terms differ too, since they depend on charges and have other fitted numbers. In the binding between layers, chains or molecules, that difference outweighed the triples in about half of 38 crystals that we compared. For some elements the pairs' strength can change abruptly with the number of neighbours, which put steps of up to 75 meV per atom in the energies of their measured crystals as we scaled the cells. Such steps turned up with Cr, Mn, Fe, Co, Ni, Ge, Mo, Tc, Ru, Pd, In, Sn, W, Re, Tl and Pb, though seldom with some of them."}, "values": {"volume_Å3_per_atom": 20.31, "density_g_per_cm3": 2.37, "formation_energy_eV_per_atom": -0.726, "band_gap_eV": 1.9, "least_direct_gap_eV": 4.02, "magnetic_order": "none"}, "structure": {"cell": {"a": 5.457}, "sites": [["Al", "4a", 0, 0, 0], ["P", "4c", 0.25, 0.25, 0.25]], "relaxed_in": "r²SCAN+D3", "starting_structure": "a measured one from the Crystallography Open Database", "before_relaxation": {"space_group": "F-43m", "cell": {"a": 5.451}, "sites": [["Al", "4a", 0, 0, 0], ["P", "4c", 0.25, 0.25, 0.25]]}}, "measured": ["Measured at an unlisted temperature: a = 5.451 Å (Wyckoff, Crystal Structures, volume 1, 1963; COD 9008831). That cell is probably in the old kX units, and so may be 0.2% too short. The relaxed volume is 0.3% larger."], "notes_on_the_results": {"notes": ["Relaxed AlP: space group F-43m, 2 atoms in the primitive cell, 20.31 Å³ per atom, 2.37 g/cm³", "Neighbours: Al has 4 P at 2.36 Å [AlP₄ tetrahedron]. P has 4 Al at 2.36 Å. The shortest Al–Al distance is 3.86 Å.", "Formation energy: −0.726 eV per atom, from fcc Al (space group Fm-3m) and black P (space group Cmce; measured enthalpies start from red P or else from white P, which lies higher).", "Magnetism: no moments survive from a start with parallel spins.", "Band gap (r²SCAN+D3): 1.90 eV, indirect, from Γ to X. The least direct gap is 4.02 eV, at Γ."]}, "run_times": {"this_calculation": ["The learned potential PET-MAD, first guess at the structure, which DFT may not use (2 atoms): 13 s on 4 vCPUs (AMD EPYC).", "r²SCAN+D3 single point, 2 runs (2 atoms): 1 s (1,024 k-points) and 2 s (6×6×6 k-mesh, spin-polarised) on 4 vCPUs (Intel Xeon).", "r²SCAN+D3 relaxation (2 atoms, 6×6×6 k-mesh, 4 steps): 5 s on 4 vCPUs (Intel Xeon).", "r²SCAN+D3 single point with band energies, 4 runs (2 atoms, 6×6×6 k-mesh): from 1 s (bands at 68 k-points) to 3 s (bands at 27 k-points) on 4 vCPUs (Intel Xeon), summing to 6 s.", "s-dftd3, D3 dispersion energies at several volumes (2 atoms): 1 s on 4 vCPUs (Intel Xeon).", "Together these used 1.9 vCPU-minutes."]}}